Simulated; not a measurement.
{"formula": "K2LiVBr6", "space_group": "C2/m", "property": "magnetic ground state among collinear orders", "method": {"name": "r²SCAN+U+rVV10 (U = 1 eV on V)", "program": "dft", "known_error": "On oxides and halides with a U in our tests, it told rightly whether a magnet has a net moment or is an antiferromagnet in 158 of 184, missed measured ordered moments by 0.3 μB on average, and gave an order to 10 of 11 that really have none. Its competing phases and elements may have used any of our builds. Put on one zero, their energies agreed within 0.13 meV per atom in nine of ten, but about one magnetic run in fifty ended in another state."}, "notes": ["The moments are spins alone, and a site's is that within a sphere whose radius is about 0.4 of its atom's shortest bond.", "In our tests on five chlorides and bromides, the gap in r²SCAN with a U was up to 1.5 eV too narrow.", "With a U, an order of the d orbitals can distort a crystal far more than it really does."], "caution": "Some of these results are doubtful; see the notes after them.", "structure": {"cell": {"a": 12.354, "b": 7.257, "c": 6.465, "beta": 100.97}, "sites": [["K", "4i", 0.3319, 0, 0.2686], ["Li", "2a", 0, 0, 0], ["V", "2c", 0, 0, 0.5], ["Br", "4i", 0.1684, 0, 0.8029], ["Br", "8j", 0.0854, 0.2453, 0.3004]], "relaxed_in": "r²SCAN+U+rVV10 (U = 1 eV on V)", "starting_structure": "a calculated one, made by putting other elements into a structure from the Materials Project or the Crystallography Open Database and relaxing it with the learned potential PET-OMat"}, "values": {"magnetic_order": "antiferromagnetic", "kind_of_order_is_decided_in_this_method": true, "net_moment_μB_per_formula_unit": 0.0, "site_moments_μB": {"V": [1.84, -1.84]}, "list_of_orders": [{"order": "the ground state's order (spins opposed in all of the V–V pairs at 6.47 Å and none at 7.16 Å)", "energy_meV_per_magnetic_atom": -1.1}, {"order": "spins opposed in all of the V–V pairs at 6.47 Å and half at 7.16 Å", "energy_meV_per_magnetic_atom": -1.0}, {"order": "spins opposed in all of the V–V pairs at 6.47 Å and all at 7.16 Å", "energy_meV_per_magnetic_atom": -0.5}, {"order": "parallel spins", "energy_meV_per_magnetic_atom": 0}]}, "ground_state": {"method": "r²SCAN+U+rVV10", "program": "dft", "energy_above_hull_meV_per_atom": 0}, "notes_on_the_results": {"notes": ["By their coarse meshes of k-points, the list's energies can be several meV off.", "The crystal's relaxation began in space group P-3m1 with 10 atoms in the primitive cell, and didn't keep that symmetry.", "Spins are opposed in all of the V–V pairs at 6.47 Å and in none at 7.16 Å. The spins form alternating (001) layers, 6.3 Å apart. With its spins parallel, the net moment is 2.00 μB per formula unit, which counts the spin outside the spheres too.", "This is the lowest state found from 11 collinear starts. The list's distances and energies, per V, are from rougher runs with fewer k-points, on the structure relaxed from parallel spins. With the full k-points, and relaxed only where that promised a gain, this state lies 1.1 meV per V below parallel spins. Relaxing this order promised next to no gain, so its structure is the one to which the parallel start relaxed. The list leaves out further states, from +0.1 up.", "The electrons with a U may settle in several states, and this is the lowest that a search found in this cell. The orbitals with a U have less symmetry than the starting structure, and the atoms were free to follow. A run that starts from free atoms' orbitals, with high parallel spins, ends instead in a metal. That lies 36 meV per atom above the lowest state that a search of the orbitals finds, with both on a starting guess that a learned potential had relaxed and DFT hadn't."]}}